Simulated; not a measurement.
{"reaction": "Si(NiPr2)(OMe)3 → SiH(OMe)3 + iPrN=CMe2", "what": "β-Hydride elimination from NiPr2 in (diisopropylamino)trimethoxysilane, in the gas", "ligands": {"NiPr2": "diisopropylamido", "OMe": "methoxo"}, "about": "Each species is calculated as one uncharged molecule in vacuum, in its lowest form found, whatever its form in a real solid, liquid or vapour. Molecules are chosen to fill series, and some have never been made.", "series": ["β-Hydride elimination from NiPr2 in M(NiPr2)(OMe)3, in the gas", "β-Hydride elimination from X in Si(OMe)3X, in the gas", "β-Hydride elimination from NiPr2 in Si(NiPr2)Z3, in the gas"], "method": {"program": "The DFT code, in Gaussian basis sets, with all electrons and scalar relativity (X2C).", "structures": "Shapes, conformers and spins were searched with the learned potential OrbMol-v2. The lowest few of each spin were then relaxed in PBE0-D3(BJ), which also gave the harmonic vibrations. That used x2c-TZVPPall on C and H, and the energies' basis on other atoms.", "energies": "Single points on those structures, each with a search for lower electronic states, in x2c-TZVPPall (quadruple zeta from K on) with added diffuse functions, and with no counterpoise correction. Open shells are unrestricted, and so is a singlet where that lowers it. Each species has the spin that is lowest in ωB97M-V, which is the main method. ωB97M(2) is a double hybrid.", "CCSD(T)": "On restricted Hartree–Fock orbitals, in x2c-TZVPPall, plus MP2's change on going to x2c-QZVPPall with added diffuse functions. Hf to Hg instead have cc-pwCVTZ-PP and cc-pwCVQZ-PP, with core potentials. The valence is correlated, with any shells just under it, and the rest is frozen. It isn't extrapolated to a complete basis.", "thermal_terms": "An ideal gas at 1 bar, of rigid rotors with PBE0-D3(BJ)'s unscaled harmonic vibrations. The entropy of modes under about 100 cm⁻¹ is damped by Grimme's formula. Only one conformer counts, so entropies and free energies of floppy molecules are rough. All the methods share these terms, and the spin–orbit shift.", "charges_and_bond_orders": "Intrinsic charges and spin populations come from the DFT code's own form of intrinsic atomic orbitals, and bond orders are Wiberg–Mayer indices in similar orbitals.", "spin_orbit_coupling": "Only degenerate radicals' first-order lowering is counted, from their PBE0 orbitals, or for a free atom from the DFT code's built-in PBE atom."}, "check_against_measurements": "This kind of step is unchecked, as the check had no such case. On 16 measured enthalpies of reductive elimination (of H2, CH4, SiH4 or a halogen, mostly from groups 13 and 14), ωB97M-V is off by a mean of 11 kJ/mol (3.7%), and passes the marks that were set beforehand.", "check_of_the_search": "Of 139 random reactions that were searched again, with 2.5 times the effort and other random starts, 0 of 263 species and 2 of 32 saddles came out over 4 kJ/mol lower. The largest fall in a barrier was 41 kJ/mol (13%). The reaction enthalpies moved by a mean of 0.1 kJ/mol (0.04%). That leaves out 1 whose repeat hadn't ended.", "products_less_reactants": {"enthalpy_at_298_K_kJ_per_mol": {"ωB97M-V": 144.0, "PBE0-D3(BJ)": 144.0, "r²SCAN-D4": 135.8, "ωB97M(2)": 139.0, "CCSD(T)": 139.1}, "agreement": "The 5 values agree on its sign. They span 8 kJ/mol, or 6% of ωB97M-V's.", "its_parts_kJ_per_mol": {"ωB97M-V electronic energy": 160.3, "spin–orbit shift": 0.0, "PBE0-D3(BJ) zero-point energy": -18.2, "heating to 298 K": 2.0}, "PBE0-D3(BJ)_entropy_at_298_K_J_per_mol_K": 211, "ωB97M-V_Gibbs_energy_at_1_bar_kJ_per_mol": {"298 K": 81, "500 K": 38, "700 K": -5}, "D3(BJ)_dispersion's_part_of_PBE0's_value_kJ_per_mol": 30.9}, "barrier": {"path": "One step, in the reactant's spin, in which a hydrogen moves from the ligand's β carbon to the centre, through a four-membered ring. No other mechanism was searched, and one may be faster.", "search": "It's the lowest found in 48 tries with the learned potential OrbMol-v2, refined in PBE0-D3(BJ). Only the potential's own saddle, which lies close by, was followed downhill to both sides.", "check_against_measurements": "This reaction counts as unchecked, as the check had too few cases like it. A check on 9 measured activation energies (of β-hydride elimination from alkyls of B, Al and Ga, and of the decay of SiH4, Si2H6 and GeH4) missed its marks, as only 5 gave a saddle in PBE0. With ωB97M-V added for such saddles, 9 of the same cases give one, and ωB97M-V is off by a mean of 10 kJ/mol (6.3%), and most on Si2H6, whose saddle lies under its products. Its changes between like molecules are 83% off, and too few are clear for a verdict.", "from_the_separate_reactants_to_the_saddle_without_tunnelling": {"enthalpy_at_298_K_kJ_per_mol": {"ωB97M-V": 285.6, "PBE0-D3(BJ)": 274.9, "r²SCAN-D4": 263.6, "ωB97M(2)": 287.5, "CCSD(T)": 291.5}, "agreement": "The 5 values agree on its sign. They span 28 kJ/mol, or 10% of ωB97M-V's.", "its_parts_kJ_per_mol": {"ωB97M-V electronic energy": 302.5, "spin–orbit shift": 0.0, "PBE0-D3(BJ) zero-point energy": -14.3, "heating to 298 K": -2.6}, "PBE0-D3(BJ)_entropy_at_298_K_J_per_mol_K": -22, "ωB97M-V_Gibbs_energy_at_1_bar_kJ_per_mol": {"298 K": 292, "500 K": 295, "700 K": 296}, "D3(BJ)_dispersion's_part_of_PBE0's_value_kJ_per_mol": -1.8}, "saddle_in_PBE0-D3(BJ)": {"imaginary_wavenumber_cm⁻¹": 601, "breaking": [{"bond": "C–H", "length_Å": 1.873, "order": 0.18}, {"bond": "Si–N", "length_Å": 1.856, "order": 0.56}], "forming": [{"bond": "Si–H", "length_Å": 1.675, "order": 0.47}], "moving_hydrogen's_intrinsic_charge_e": -0.29, "centre's_intrinsic_charge_e": 1.56, "atoms_Å": "Si 0.000 0.000 0.000; C -0.739 0.674 -3.134; C -0.775 1.859 -2.183; C 0.412 2.786 -2.401; N -0.820 1.479 -0.766; C -1.944 1.544 -0.065; C -3.288 1.613 -0.712; C -1.912 2.018 1.352; H -0.757 1.034 -4.165; H -1.596 0.013 -2.987; H 0.165 0.087 -2.980; H -1.683 2.436 -2.385; H 0.437 3.118 -3.441; H 1.336 2.261 -2.167; H 0.341 3.664 -1.758; H -1.545 -0.149 0.628; H -3.588 2.659 -0.827; H -4.019 1.143 -0.054; H -3.309 1.130 -1.685; H -2.683 1.543 1.958; H -2.118 3.097 1.317; H -0.934 1.876 1.803; C 2.566 -0.463 -0.644; O 1.450 0.377 -0.742; H 2.365 -1.452 -1.070; H 2.879 -0.591 0.398; H 3.392 -0.011 -1.198; C -0.008 -0.589 2.675; O 0.604 -0.027 1.551; H 0.196 0.037 3.549; H -1.094 -0.676 2.550; H 0.394 -1.588 2.870; C -1.306 -2.338 -0.689; O -0.273 -1.410 -0.831; H -1.979 -2.083 0.136; H -0.883 -3.331 -0.507; H -1.897 -2.385 -1.610"}}, "rates": {"method": "Transition-state theory for this one path, with no tunnelling or recrossing. It's capped where the step or its reverse would outrun the collisions of hard spheres 5 Å across. It's the forward rate alone, in the high-pressure limit, so a small molecule at a reactor's pressure can be far slower, and a surface far faster. The rates aren't checked against measurements, and an error of 10 kJ/mol changes one 8-fold at 300 °C. The methods share their entropies, whose error can be tenfold too, and isn't in the spread.", "200 °C": {"log10_of_the_rate_per_s": {"ωB97M-V": -19.5, "PBE0-D3(BJ)": -18.3, "r²SCAN-D4": -17.1, "ωB97M(2)": -19.7, "CCSD(T)": -20.1}, "spread_across_methods_in_powers_of_ten": 3.1, "in_ωB97M-V": {"set_by": "the saddle", "ΔH_kJ_per_mol": 285, "log10_of_the_prefactor_of_exp(−ΔH/RT)_per_s": 12.0}}, "300 °C": {"log10_of_the_rate_per_s": {"ωB97M-V": -13.8, "PBE0-D3(BJ)": -12.9, "r²SCAN-D4": -11.8, "ωB97M(2)": -14.0, "CCSD(T)": -14.4}, "spread_across_methods_in_powers_of_ten": 2.5, "in_ωB97M-V": {"set_by": "the saddle", "ΔH_kJ_per_mol": 285, "log10_of_the_prefactor_of_exp(−ΔH/RT)_per_s": 12.1}}, "400 °C": {"log10_of_the_rate_per_s": {"ωB97M-V": -9.8, "PBE0-D3(BJ)": -9.0, "r²SCAN-D4": -8.1, "ωB97M(2)": -10.0, "CCSD(T)": -10.3}, "spread_across_methods_in_powers_of_ten": 2.2, "in_ωB97M-V": {"set_by": "the saddle", "ΔH_kJ_per_mol": 285, "log10_of_the_prefactor_of_exp(−ΔH/RT)_per_s": 12.3}}}, "species": [{"species": "Si(NiPr2)(OMe)3", "name": "(diisopropylamino)trimethoxysilane", "formula": "C9H23NO3Si", "spin": "singlet", "starts_relaxed": {"by the learned potential": 48, "by DFT, until clearly higher": 2}, "in_PBE0-D3(BJ)": {"bonds_to_the_centre": [{"ligand": "NiPr2", "count": 1, "distances_Å": {"Si–N": 1.693}, "bond_order": 0.87, "relaxed_force_constant_N_per_m": 469, "ligand's_intrinsic_charge_e": -0.33}, {"ligand": "OMe", "count": 3, "distances_Å": {"Si–O": 1.637}, "bond_order": 0.75, "relaxed_force_constant_N_per_m": 461, "ligand's_intrinsic_charge_e": -0.46}], "angles_degrees": {"N–Si–O": [107, 111, 113], "O–Si–O": [104, 110, 112]}, "centre's_charge_e": {"intrinsic": 1.72, "Bader": 3.24}, "dipole_moment_D": 0.88, "highest_filled_level_eV": -6.26, "orbital_gap_eV": 6.07, "zero_point_energy_kJ_per_mol": 853.0, "entropy_at_298_K_J_per_mol_K": 606, "strongest_harmonic_infrared_bands_[cm⁻¹,km/mol]": [[816, 123], [1143, 430], [1165, 131], [1218, 290], [3119, 160]], "atoms_Å": "Si 0.000 0.000 0.000; C -0.726 1.563 -2.860; C -0.732 2.273 -1.512; C 0.510 3.133 -1.326; N -0.934 1.357 -0.390; C -2.188 1.482 0.356; C -3.410 1.180 -0.503; C -2.311 2.828 1.060; H -0.666 2.287 -3.676; H -1.634 0.973 -2.988; H 0.131 0.893 -2.936; H -1.593 2.948 -1.510; H 0.605 3.858 -2.138; H 1.406 2.512 -1.316; H 0.459 3.679 -0.382; H -2.153 0.718 1.141; H -3.520 1.909 -1.309; H -4.321 1.215 0.098; H -3.323 0.188 -0.947; H -3.222 2.863 1.661; H -2.359 3.653 0.345; H -1.458 2.999 1.717; C 2.256 -1.015 -0.992; O 1.358 0.067 -0.911; H 1.810 -1.861 -1.523; H 2.573 -1.354 0.001; H 3.139 -0.688 -1.542; C 1.170 0.938 2.207; O 0.393 -0.063 1.594; H 1.130 0.793 3.287; H 2.214 0.882 1.884; H 0.793 1.939 1.973; C -0.726 -2.575 0.496; O -0.836 -1.381 -0.241; H -0.586 -2.377 1.561; H 0.113 -3.180 0.140; H -1.645 -3.148 0.359"}}, {"species": "SiH(OMe)3", "name": "trimethoxysilane", "formula": "C3H10O3Si", "spin": "singlet", "starts_relaxed": {"by the learned potential": 32, "by DFT, until clearly higher": 3}, "in_PBE0-D3(BJ)": {"bonds_to_the_centre": [{"ligand": "H", "count": 1, "distances_Å": {"Si–H": 1.477}, "bond_order": 0.85, "relaxed_force_constant_N_per_m": 290, "ligand's_intrinsic_charge_e": -0.2}, {"ligand": "OMe", "count": 2, "distances_Å": {"Si–O": 1.624}, "bond_order": 0.8, "relaxed_force_constant_N_per_m": 497, "ligand's_intrinsic_charge_e": -0.45}, {"ligand": "OMe", "count": 1, "distances_Å": {"Si–O": 1.636}, "bond_order": 0.75, "relaxed_force_constant_N_per_m": 469, "ligand's_intrinsic_charge_e": -0.47}], "angles_degrees": {"H–Si–O": [106, 110, 114], "O–Si–O": [106, 108, 113]}, "centre's_charge_e": {"intrinsic": 1.57, "Bader": 3.15}, "dipole_moment_D": 1.27, "highest_filled_level_eV": -8.22, "orbital_gap_eV": 8.08, "zero_point_energy_kJ_per_mol": 360.3, "entropy_at_298_K_J_per_mol_K": 430, "strongest_harmonic_infrared_bands_[cm⁻¹,km/mol]": [[875, 225], [897, 215], [1148, 541], [1218, 302], [3023, 134]], "atoms_Å": "Si 0.000 0.000 0.000; H 0.276 -0.875 -1.157; C 1.457 1.952 1.131; O 1.268 1.010 0.096; H 0.607 2.637 1.208; H 2.352 2.531 0.902; H 1.593 1.454 2.094; C -1.751 1.474 -1.395; O -1.428 0.768 -0.219; H -1.520 0.891 -2.294; H -1.207 2.421 -1.449; H -2.820 1.685 -1.387; C -1.235 -1.589 1.790; O -0.129 -0.802 1.408; H -1.082 -1.913 2.819; H -1.325 -2.478 1.158; H -2.165 -1.020 1.731"}}, {"species": "iPrN=CMe2", "name": "N-isopropyl-2-propanimine", "formula": "C6H13N", "smiles": "CC(C)=NC(C)C", "spin": "singlet"}], "run_times": ["search over shapes, conformers and spins, with the learned potential OrbMol-v2, 3 runs (17 to 37 atoms): 40 to 395 s each on 4 vCPUs (AMD EPYC).", "PBE0-D3(BJ) relaxations and vibrations, in the DFT code (37 atoms): 233 s on 16 vCPUs (AMD EPYC).", "single points in four functionals, with PBE0's charges and bond orders, in the DFT code, 2 runs (37 atoms): 175 to 207 s each on 16 vCPUs (AMD EPYC).", "PBE0-D3(BJ) relaxations and vibrations, in the DFT code, 2 runs (17 to 20 atoms): 37 to 52 s each on 8 vCPUs (AMD EPYC).", "single points in four functionals, with PBE0's charges and bond orders, in the DFT code, 2 runs (17 to 20 atoms): 43 to 65 s each on 8 vCPUs (AMD EPYC).", "CCSD(T) in a triple-zeta basis, and MP2 in a quadruple-zeta one, in the DFT code, 2 runs (37 atoms): 73 to 80 s each on one H200.", "CCSD(T) in a triple-zeta basis, and MP2 in a quadruple-zeta one, in the DFT code, 2 runs (17 to 20 atoms): 108 to 142 s each on 16 vCPUs (AMD EPYC).", "search for the saddle point, with the learned potential OrbMol-v2 (37 atoms): 2,418 s on 4 vCPUs (AMD EPYC).", "PBE0-D3(BJ) saddle search and vibrations, in the DFT code (37 atoms): 333 s on 16 vCPUs (AMD EPYC)."]}